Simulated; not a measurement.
{"series": "Guests put into the same voids of amorphous TaB₂, in which only the guest changes", "guest": "Cu", "host": "amorphous TaB₂", "what": "One extra Cu atom, put in turn into each cell's roomiest void and the roomiest that lies 4.5 Å or more from that, and the lowest way that was found out of the place in which it comes to rest. That can be the site of a host atom, which it has pushed away. These are single hops, often uphill or with neighbours moving too, and not a path across the film.", "method": "Plane-wave PAW DFT in our DFT code, in neutral cells at the host's own lattice, with a Gaussian smearing of 0.1 eV and no vibrational terms. r²SCAN relaxed the atoms to about 0.025 eV/Å, and ran climbing-image elastic bands to 0.06, at the one k-point (¼, ¼, ¼) and without the program's default test that a top has only one unstable direction. Its energies are single points with a search for lower electronic states, on a shifted 2×2×2 mesh, with a smooth cutoff centred on 510 eV, and are extrapolated to no smearing. PBEsol and RPBE have the same structures, scaled to the host's volume in that functional, with no relaxation or search of their own, so a very low barrier can come out negative. They start from r²SCAN's state, or for a foreign guest from V to Ni afresh, with a moment on it.", "search": "The learned potential PET-MAD-S 1.6 let the guest fall, up to six times, to any lower state that it found within 2 Å or behind a barrier under 0.3 eV. It then pulled it in up to 16 directions until it rested in a well 2 Å or more away, and relaxed up to six of those paths. r²SCAN ran up to four of the lowest. From r²SCAN's start, the learned potential PET-MAD then made bands to up to 32 points around the guest, and r²SCAN ran up to three of the lowest. Where r²SCAN met a lower start, both searches proposed again from there, for up to six rounds in all. r²SCAN's lowest band from the last start that moves the guest 1.8 Å or more is given, with any that ends in a well preferred.", "definitions": "The solution energy is the cell's with the guest, less the host's and that of an atom of the guest's element. Where the host relaxed to a lower state once the guest was taken out, that state is the reference (host_settled_by_eV). The barrier is the path's top over its start, and the top over the element is the sum of those two. Any settling of the glass along the path counts in its top and end. An element's reference is its crystal, relaxed in each functional: face-centred cubic Cu. A rate is (kT/h) exp(−barrier/kT), with that prefactor assumed, for a guest that is already at the start. It ignores the hop back, and so is no rate of diffusion. Neighbours lie within 0.45 Å of the sum of the two covalent radii. Charges and volumes are Bader's, and are null where the program warned of unstable basins at or beside the guest, and for Be, whose charges proved erratic. Moments are Hirshfeld's, and in a host that is otherwise no magnet a small one on the cell alone may be an artefact. atoms_near lists those within 3.6 Å of the guest, by their x, y and z from it in Å. band is at the one k-point, and gives each image's distance of the guest from its start in Å, and its energy in eV. Of the other bands, an unfinished one was usually stopped as too high, so its top is no saddle, and one to no well ends under 0.05 eV below its top. band's_warnings are the program's own codes. estimated_change_at_a_relaxed_volume_eV comes from the pressures and the bulk modulus, and isn't included in any value.", "lab_check": "This missed its check. It rests on three loose measurements of Cu's activation energy, with a mark of 25% on average. The last probably includes the energy of solution, and our mean top over the element is 58% under it. We found no value that we could use for amorphous Ta–N, Ta–Si–N, Ti–Si–N, W–N or a carbide. In 32 scored cases in metallic glasses the same barrier was on average 53% off, and too low in all. So these single hops' barriers and rates shouldn't be taken for those of long-range diffusion. No solution energy was checked.", "known_errors": "Sites differ, so in nitrides and carbides a case's mean solution energy has a standard error of about 0.24 eV (34% of its typical size), and its mean barrier one of 0.23 eV (18%). In other hosts those are 0.16 eV (26%) and 0.18 eV (16%). A missed path leaves a barrier too high, and a missed site leaves a solution energy too high and usually its barrier too low. A settling of the glass that no run exposed counts as binding, and leaves a solution energy too low. The later rounds of the search lowered the first round's top by over 0.1 eV in 161 of 791 voids. In 5% of hops the motion across the top is chiefly the host's, so the barrier of the guest's own step may differ. In 15 cases, a search twice as hard from another seed moved 90 solution energies by a mean of 0.24 eV (31% of their mean size): 22 down and 14 up by over 0.1 eV, and at worst by 2.0. It moved 88 barriers by a mean of 0.29 eV (22% of their mean size): 22 down and 24 up by over 0.1 eV, and at worst by 2.5. It moved those 15 cases' mean barriers by a mean of 0.16 eV (12% of their mean size). Going from the one k-point to the mesh moved 1309 barriers of voids and vacancies by a mean of 0.05 eV (5% of their mean size), and a 3×3×3 mesh then moved 16 voids' barriers by a mean of 0.02 eV (1% of their mean size). VASP's r²SCAN, on the same structures, differed from 23 barriers by a mean of 0.005 eV (0.5% of their mean size). The test of a top's order left 13 voids' barriers unchanged, 12 of them in metallic glasses. Three more, in trial cells of nitrides, gave no comparison, as the repeat found a lower start. No larger cell was tried.", "the_host": {"cells": "3 periodic cells with no surface, chosen from four or five for a low energy and no strong Bragg peak, though so small a cell can be partly ordered or demixed. Learned potentials quenched them from the melt (NEP89, under 1 GPa, at about 40 K/ps). The learned PET-MAD-S 1.6 annealed each briefly and kept whichever of 520 or more local disturbances, swaps of unlike atoms among them, lowered it, and r²SCAN relaxed it to about zero stress. Such a glass can still settle further, and a deposited film can be more porous, less pure or crystalline.", "atoms_in_a_cell": {"B": 80, "Ta": 40}, "in_r²SCAN_without_spin": {"density_g_cm3": 11.28, "one_cell's_rough_bulk_modulus_GPa": 250, "states_at_the_Fermi_level_per_eV_and_atom": 0.24, "mean_Bader_charges_e": {"B": -0.72, "Ta": 1.44}}}, "over_the_voids": {"solution_energy_eV": {"count": 6, "mean": {"PBEsol": 0.37, "RPBE": 0.66}, "r²SCAN's_range": [0.18, 0.99], "r²SCAN's_standard_error": 0.11, "methods'_agreement_beyond_0.05_eV": {"on_each_member's_sign": {"agree": 5, "disagree": 1}, "on_each_pair's_order": {"agree": 11, "disagree": 1, "too_close_to_tell": 3}}}, "barrier_eV": {"count": 6, "mean": {"r²SCAN": 1.78, "PBEsol": 1.82, "RPBE": 1.68}, "r²SCAN's_range": [2.43], "r²SCAN's_standard_error": 0.15, "methods'_agreement_beyond_0.05_eV": {"on_each_member's_sign": {"agree": 6, "disagree": 0}, "on_each_pair's_order": {"agree": 12, "disagree": 0, "too_close_to_tell": 3}}}, "top_over_the_element_eV": {"count": 6, "mean": {"r²SCAN": 2.41, "PBEsol": 2.19, "RPBE": 2.33}, "r²SCAN's_range": [1.79, 2.98], "r²SCAN's_standard_error": 0.16, "methods'_agreement_beyond_0.05_eV": {"on_each_member's_sign": {"agree": 6, "disagree": 0}, "on_each_pair's_order": {"agree": 13, "disagree": 1, "too_close_to_tell": 1}}}}, "voids": [{"cell": 1, "solution_energy_eV": {"r²SCAN": 0.55, "PBEsol": 0.28, "RPBE": 0.59}, "barrier_eV": {"r²SCAN": 2.43, "PBEsol": 2.47, "RPBE": 2.34}, "top_over_the_element_eV": {"r²SCAN": 2.98, "PBEsol": 2.75, "RPBE": 2.93}, "end_over_start_eV": {"r²SCAN": 1.54, "PBEsol": 1.66, "RPBE": 1.5}, "log10_of_the_hop's_rate_per_s": {"100 °C": {"r²SCAN": -19.9, "PBEsol": -20.5, "RPBE": -18.7, "spread": 1.8}, "400 °C": {"r²SCAN": -5.0, "PBEsol": -5.4, "RPBE": -4.4, "spread": 1.0}}, "in_r²SCAN": {"start's_distance_from_the_void_Å": 1.4, "at_the_start": {"neighbours": {"B": {"count": 5, "shortest_Å": 2.03, "mean_Å": 2.08}, "Ta": {"count": 5, "shortest_Å": 2.54, "mean_Å": 2.78}}, "charge_e": -0.01, "volume_Å³": 10.4, "moment_μB": 0.0}, "host_atoms_displaced_over_1_Å_at_the_start": {}, "rise_in_the_cell's_pressure_on_insertion_GPa": 1.42, "estimated_change_at_a_relaxed_volume_eV": {"solution_energy": -0.02, "barrier": -0.07}, "at_the_top": {"neighbours": {"B": {"count": 4, "shortest_Å": 1.91, "mean_Å": 2.23}, "Ta": {"count": 4, "shortest_Å": 2.34, "mean_Å": 2.5}}, "charge_e": -0.34, "volume_Å³": 11.8, "moment_μB": 0.0, "atoms_near": "B -1.51 -0.18 1.14; B 0.25 1.21 -1.57; Ta 2.32 0.31 -0.19; B 0.72 2.32 -0.41; Ta -1.81 1.76 -0.25; Ta 0.21 -2.19 1.29; Ta -1.66 -1.35 -1.41; B 1.42 -2.01 -0.76; B -1.27 1.28 2.18; B 2.09 -0.82 1.87; B -1.29 1.11 -2.46; B 0.41 -2.08 -2.33; B 2.50 0.82 1.93; B 2.49 -2.04 0.77; B -2.86 0.79 1.64; B -1.53 -3.07 0.08; B -2.82 0.58 -1.95; Ta 0.55 0.09 -3.46"}, "moving_most_across_the_top": "the guest", "at_the_end": {"neighbours": {"B": {"count": 4, "shortest_Å": 2.05, "mean_Å": 2.13}, "Ta": {"count": 5, "shortest_Å": 2.44, "mean_Å": 2.63}}, "charge_e": -0.28, "volume_Å³": 11.4, "moment_μB": 0.0}, "jump_Å": 2.72, "neighbours_left_behind": 6, "other_atoms_that_moved_over_1_Å": ["Ta 1.3", "B 1.2"], "band": [[0.0, 0.0], [0.0, 0.3], [0.0, 0.23], [0.6, 0.64], [1.0, 1.36], [1.5, 2.08], [1.9, 2.44], [2.4, 1.89], [2.7, 1.4]], "other_bands'_tops_eV": ["2.44", "2.52", "2.52", "2.52", "3.48 (unfinished)"], "moved_with_spin": false, "rise_in_the_cell's_pressure_from_start_to_top_GPa": 1.17}}, {"cell": 1, "doubts": ["Some of these results are doubtful; see the notes after them."], "solution_energy_eV": {"r²SCAN": 0.99, "PBEsol": 0.54, "RPBE": 0.98}, "barrier_eV": {"r²SCAN": 1.49, "PBEsol": 1.6, "RPBE": 1.34}, "top_over_the_element_eV": {"r²SCAN": 2.48, "RPBE": 2.32}, "end_over_start_eV": {"r²SCAN": 0.49, "PBEsol": 0.63, "RPBE": 0.41}, "log10_of_the_hop's_rate_per_s": {"100 °C": {"r²SCAN": -7.2, "PBEsol": -8.7, "RPBE": -5.2, "spread": 3.5}, "400 °C": {"r²SCAN": 2.0, "PBEsol": 1.2, "RPBE": 3.1, "spread": 1.9}}, "in_r²SCAN": {"start's_distance_from_the_void_Å": 0.5, "at_the_start": {"neighbours": {"B": {"count": 8, "shortest_Å": 2.07, "mean_Å": 2.21}, "Ta": {"count": 6, "shortest_Å": 2.81, "mean_Å": 2.94}}, "charge_e": 0.32, "volume_Å³": 9.4, "moment_μB": 0.0, "atoms_near": "B 0.55 0.68 -1.88; B 1.75 -0.43 1.06; B 0.55 2.01 -0.62; B 0.36 -0.69 2.07; B -1.26 0.16 1.84; B -1.79 -0.73 -1.14; B -2.20 0.33 0.32; B -0.61 -2.05 -1.11; B 0.01 1.06 2.54; Ta 2.58 0.69 -0.86; Ta -1.93 -1.90 0.90; Ta -1.51 1.61 -1.87; Ta -1.18 2.43 1.06; Ta 1.21 -2.65 0.30; B 1.48 -0.60 -2.52; B 0.86 -2.29 -2.07; Ta 1.68 2.34 1.56; B 3.19 -1.24 0.40; B -0.08 -2.34 2.56; B 3.26 0.22 1.43; Ta -0.71 -1.15 -3.31"}, "host_atoms_displaced_over_1_Å_at_the_start": {}, "rise_in_the_cell's_pressure_on_insertion_GPa": 0.58, "estimated_change_at_a_relaxed_volume_eV": {"solution_energy": 0.0, "barrier": -0.04}, "at_the_top": {"neighbours": {"B": {"count": 6, "shortest_Å": 2.05, "mean_Å": 2.24}, "Ta": {"count": 5, "shortest_Å": 2.63, "mean_Å": 2.82}}, "charge_e": 0.04, "volume_Å³": 10.9, "moment_μB": 0.0}, "moving_most_across_the_top": "B, 2.9 Å from the guest", "at_the_end": {"neighbours": {"B": {"count": 5, "shortest_Å": 2.0, "mean_Å": 2.17}, "Ta": {"count": 5, "shortest_Å": 2.52, "mean_Å": 2.72}}, "charge_e": -0.1, "volume_Å³": 11.2, "moment_μB": 0.0}, "jump_Å": 2.42, "neighbours_left_behind": 8, "other_atoms_that_moved_over_1_Å": ["B 2.3", "B 2.2"], "band": [[0.0, 0.0], [0.5, 0.23], [0.7, 0.6], [0.8, 0.94], [0.7], [0.7, 0.84], [0.7, 0.22], [0.9, 0.38], [1.5, 0.61], [2.1, 0.46], [2.4, 0.33]], "band's_warnings": ["neb_end_point"], "other_bands'_tops_eV": ["2.34", "1.50 (unfinished)", "1.50 (unfinished)", "1.80 (unfinished)", "3.19 (unfinished)"], "moved_with_spin": false, "rise_in_the_cell's_pressure_from_start_to_top_GPa": 1.26}, "notes_on_the_results": {"doubts": ["The motion across the top is chiefly that of other atoms, so the barrier of the hopping atom's own step may differ."]}}, {"cell": 2, "solution_energy_eV": {"r²SCAN": 0.62, "PBEsol": 0.35, "RPBE": 0.69}, "barrier_eV": {"r²SCAN": 1.93, "PBEsol": 2.02, "RPBE": 1.78}, "top_over_the_element_eV": {"r²SCAN": 2.56, "PBEsol": 2.37, "RPBE": 2.46}, "end_over_start_eV": {"r²SCAN": 1.14, "PBEsol": 1.25, "RPBE": 1.07}, "log10_of_the_hop's_rate_per_s": {"100 °C": {"r²SCAN": -13.2, "PBEsol": -14.3, "RPBE": -11.1, "spread": 3.2}, "400 °C": {"r²SCAN": -1.3, "PBEsol": -1.9, "RPBE": -0.2, "spread": 1.7}}, "in_r²SCAN": {"start's_distance_from_the_void_Å": 0.2, "at_the_start": {"neighbours": {"B": {"count": 7, "shortest_Å": 1.99, "mean_Å": 2.19}, "Ta": {"count": 5, "shortest_Å": 2.52, "mean_Å": 2.68}}, "charge_e": -0.13, "volume_Å³": 10.0, "moment_μB": 0.0}, "host_atoms_displaced_over_1_Å_at_the_start": {}, "rise_in_the_cell's_pressure_on_insertion_GPa": 1.43, "estimated_change_at_a_relaxed_volume_eV": {"solution_energy": -0.04, "barrier": -0.08}, "at_the_top": {"neighbours": {"B": {"count": 5, "shortest_Å": 1.89, "mean_Å": 2.17}, "Ta": {"count": 6, "shortest_Å": 2.44, "mean_Å": 2.88}}, "charge_e": -0.21, "volume_Å³": 11.4, "moment_μB": 0.0, "atoms_near": "B 0.13 -1.88 0.10; B 0.60 1.74 -0.64; B -1.44 -1.34 0.76; B -2.29 0.17 0.31; Ta -0.63 1.87 1.44; Ta 1.08 -0.68 -2.18; B -0.36 1.41 -2.16; Ta 0.21 -0.86 2.54; Ta 2.95 1.01 -0.13; B 2.42 0.36 2.11; Ta -1.41 -2.53 -1.46; Ta 2.50 -2.00 0.54; B 0.85 -2.99 -0.94; B -3.02 -0.32 -1.30; B -0.37 2.99 -1.37; B -2.91 1.72 0.91; Ta -2.60 1.95 -1.37; B -1.53 -2.27 2.24"}, "moving_most_across_the_top": "the guest", "at_the_end": {"neighbours": {"B": {"count": 4, "shortest_Å": 1.95, "mean_Å": 2.13}, "Ta": {"count": 5, "shortest_Å": 2.49, "mean_Å": 2.56}}, "charge_e": -0.46, "volume_Å³": 11.3, "moment_μB": 0.0}, "jump_Å": 2.25, "neighbours_left_behind": 7, "other_atoms_that_moved_over_1_Å": ["B 2.8"], "band": [[0.0, 0.0], [0.0, 0.65], [0.0, 0.57], [0.1, 0.3], [0.1, 1.02], [0.1, 0.98], [0.1, 1.53], [0.1, 1.51], [0.3, 1.35], [1.3, 1.92], [2.2, 1.17]], "other_bands'_tops_eV": ["2.31", "2.49 (unfinished)", "2.53 (unfinished)", "3.09 (unfinished)"], "moved_with_spin": false, "rise_in_the_cell's_pressure_from_start_to_top_GPa": 1.29}}, {"cell": 2, "took_the_site_of_a_host_atom": "B", "solution_energy_eV": {"RPBE": 0.72}, "barrier_eV": {"PBEsol": 1.75}, "top_over_the_element_eV": {"PBEsol": 2.45, "RPBE": 2.49}, "end_over_start_eV": {"PBEsol": 1.68, "RPBE": 1.6}, "log10_of_the_hop's_rate_per_s": {"100 °C": {"r²SCAN": -11.0, "PBEsol": -10.8, "RPBE": -11.0, "spread": 0.2}, "400 °C": {"r²SCAN": -0.1, "PBEsol": 0.0, "RPBE": -0.1, "spread": 0.1}}, "in_r²SCAN": {"start's_distance_from_the_void_Å": 2.0, "at_the_start": {"neighbours": {"B": {"count": 2, "shortest_Å": 2.09, "mean_Å": 2.11}, "Ta": {"count": 7, "shortest_Å": 2.59, "mean_Å": 2.81}}, "charge_e": -0.2, "volume_Å³": 12.3, "moment_μB": 0.0, "atoms_near": "B -0.01 1.73 -1.18; B 0.06 -1.82 1.07; Ta 1.09 -1.92 -1.36; B -2.45 -0.78 -0.56; Ta 2.04 -0.86 1.42; Ta -2.19 1.38 0.49; Ta -1.15 0.16 -2.46; B -0.33 2.70 0.20; B -1.39 -1.95 -1.35; B -2.32 -0.85 1.27; Ta -0.70 -0.29 2.80; Ta 1.79 2.52 0.17; Ta 1.93 0.82 -2.28; B 2.95 -0.75 -0.82; B 3.10 0.83 -0.25; B -0.19 2.70 1.83; B -1.41 -2.31 1.98; B 1.14 -3.11 0.68; B 1.37 0.67 3.21"}, "host_atoms_displaced_over_1_Å_at_the_start": {"B": 3}, "rise_in_the_cell's_pressure_on_insertion_GPa": 2.73, "estimated_change_at_a_relaxed_volume_eV": {"solution_energy": -0.12, "barrier": -0.05}, "at_the_top": {"neighbours": {"B": {"count": 4, "shortest_Å": 1.95, "mean_Å": 2.09}, "Ta": {"count": 6, "shortest_Å": 2.45, "mean_Å": 2.76}}, "charge_e": -0.28, "volume_Å³": 12.1, "moment_μB": 0.0, "atoms_near": "B -0.57 1.19 -1.44; B -0.15 0.44 1.96; B 1.10 -0.86 1.56; B -0.68 2.07 0.77; Ta -1.06 -1.85 1.21; Ta 1.58 1.15 -1.64; Ta 1.85 1.47 1.30; Ta -2.44 -0.16 -1.20; B -0.25 0.22 -2.84; B -1.79 2.17 -0.66; Ta 1.69 -2.33 -0.26; B 2.80 -0.68 1.21; Ta -2.58 1.09 1.61; B -0.25 -3.31 -0.58; B 2.82 -0.60 -1.98; B -2.62 -2.36 -0.40; Ta 0.31 3.41 -0.95; B 1.00 -2.38 2.48; B -3.32 -1.13 0.75"}, "moving_most_across_the_top": "the guest", "at_the_end": {"neighbours": {"B": {"count": 4, "shortest_Å": 1.98, "mean_Å": 2.07}, "Ta": {"count": 7, "shortest_Å": 2.5, "mean_Å": 2.89}}, "charge_e": -0.34, "volume_Å³": 12.3, "moment_μB": 0.0}, "jump_Å": 2.71, "neighbours_left_behind": 5, "other_atoms_that_moved_over_1_Å": ["B 1.2"], "band": [[0.0, 0.0], [0.1, 0.11], [0.1, 0.25], [0.6, 0.64], [1.4, 1.49], [1.9, 1.66], [2.3, 1.77], [2.6, 1.61], [2.7, 1.51]], "other_bands'_tops_eV": ["2.15 (unfinished)", "3.51 (unfinished)", "3.89 (unfinished)", "4.54 (unfinished)"], "moved_with_spin": false, "rise_in_the_cell's_pressure_from_start_to_top_GPa": 0.52}}, {"cell": 3, "solution_energy_eV": {"r²SCAN": 0.18, "PBEsol": -0.1, "RPBE": 0.23}, "barrier_eV": {"r²SCAN": 1.61, "RPBE": 1.53}, "top_over_the_element_eV": {"r²SCAN": 1.79, "PBEsol": 1.67, "RPBE": 1.76}, "end_over_start_eV": {"r²SCAN": 1.37, "RPBE": 1.37}, "log10_of_the_hop's_rate_per_s": {"100 °C": {"r²SCAN": -8.8, "PBEsol": -11.1, "RPBE": -7.8, "spread": 3.3}, "400 °C": {"r²SCAN": 1.1, "PBEsol": -0.1, "RPBE": 1.7, "spread": 1.8}}, "in_r²SCAN": {"start's_distance_from_the_void_Å": 0.3, "at_the_start": {"neighbours": {"B": {"count": 6, "shortest_Å": 1.98, "mean_Å": 2.18}, "Ta": {"count": 6, "shortest_Å": 2.57, "mean_Å": 2.8}}, "charge_e": -0.09, "volume_Å³": 11.1, "moment_μB": 0.0}, "host_atoms_displaced_over_1_Å_at_the_start": {}, "rise_in_the_cell's_pressure_on_insertion_GPa": 1.27, "estimated_change_at_a_relaxed_volume_eV": {"solution_energy": -0.02, "barrier": -0.08}, "at_the_top": {"neighbours": {"B": {"count": 3, "shortest_Å": 1.97, "mean_Å": 2.11}, "Ta": {"count": 5, "shortest_Å": 2.4, "mean_Å": 2.75}}, "charge_e": -0.12, "volume_Å³": 11.9, "moment_μB": 0.0, "atoms_near": "B -0.56 1.47 1.19; B -0.35 0.96 -1.82; B -1.13 -1.94 0.25; Ta -0.22 -1.43 -1.92; Ta 1.44 0.49 2.01; B 0.74 2.41 0.92; Ta -1.91 -0.28 1.87; B -2.40 -1.13 -0.47; Ta 2.19 1.57 -0.86; B 1.04 0.48 -2.60; B -2.10 1.87 0.92; B 0.07 -1.41 2.62; B 1.74 -1.68 2.11; B 2.39 -0.54 -2.23; Ta 3.12 -1.17 0.03; B -1.11 -2.59 1.85; Ta -2.68 0.33 -2.24; B -1.24 2.24 -2.46; B 0.63 2.24 -2.70"}, "moving_most_across_the_top": "the guest", "at_the_end": {"neighbours": {"B": {"count": 5, "shortest_Å": 1.88, "mean_Å": 2.0}, "Ta": {"count": 5, "shortest_Å": 2.44, "mean_Å": 2.81}}, "charge_e": -0.28, "volume_Å³": 11.2, "moment_μB": 0.0}, "jump_Å": 2.68, "neighbours_left_behind": 8, "other_atoms_that_moved_over_1_Å": [], "band": [[0.0, 0.0], [0.5, 0.13], [1.1, 0.78], [1.5, 1.41], [1.8, 1.55], [2.4, 1.34], [2.6, 1.23], [2.6, 1.25], [2.6, 1.27], [2.7, 1.3], [2.7, 1.15]], "other_bands'_tops_eV": ["1.55", "2.16 (unfinished)", "2.44 (unfinished)", "2.73 (unfinished)"], "moved_with_spin": false, "rise_in_the_cell's_pressure_from_start_to_top_GPa": 1.39}}, {"cell": 3, "solution_energy_eV": {"PBEsol": 0.48, "RPBE": 0.73}, "barrier_eV": {"PBEsol": 1.32, "RPBE": 1.31}, "top_over_the_element_eV": {"PBEsol": 1.79, "RPBE": 2.04}, "end_over_start_eV": {"PBEsol": 0.75, "RPBE": 0.76}, "log10_of_the_hop's_rate_per_s": {"100 °C": {"r²SCAN": -6.7, "PBEsol": -4.9, "RPBE": -4.8, "spread": 1.9}, "400 °C": {"r²SCAN": 2.3, "PBEsol": 3.3, "RPBE": 3.3, "spread": 1.0}}, "in_r²SCAN": {"start's_distance_from_the_void_Å": 0.9, "at_the_start": {"neighbours": {"B": {"count": 7, "shortest_Å": 2.06, "mean_Å": 2.22}, "Ta": {"count": 6, "shortest_Å": 2.65, "mean_Å": 2.85}}, "charge_e": 0.14, "volume_Å³": 10.0, "moment_μB": 0.0, "atoms_near": "B -1.22 1.29 -1.04; B 1.34 1.06 1.19; B -0.47 0.74 1.89; B -1.69 -0.42 -1.25; B 2.10 -0.31 0.33; B -1.19 -0.93 1.92; B -0.75 -1.88 -1.62; Ta 1.10 -2.37 0.42; Ta -2.47 0.69 0.83; Ta 2.02 1.44 -1.12; Ta 0.00 2.83 0.44; Ta -0.29 -0.01 -2.93; B -0.23 2.10 -2.09; B 0.89 -2.22 -1.95; Ta -2.20 -2.36 0.18; B -0.66 -2.62 2.00; B 1.98 0.11 -2.91; B -1.48 2.30 2.22"}, "host_atoms_displaced_over_1_Å_at_the_start": {"B": 1}, "rise_in_the_cell's_pressure_on_insertion_GPa": 1.79, "estimated_change_at_a_relaxed_volume_eV": {"solution_energy": -0.05, "barrier": -0.01}, "at_the_top": {"neighbours": {"B": {"count": 5, "shortest_Å": 2.04, "mean_Å": 2.2}, "Ta": {"count": 5, "shortest_Å": 2.46, "mean_Å": 2.75}}, "charge_e": 0.03, "volume_Å³": 10.7, "moment_μB": 0.0}, "moving_most_across_the_top": "the guest", "at_the_end": {"neighbours": {"B": {"count": 5, "shortest_Å": 1.97, "mean_Å": 2.21}, "Ta": {"count": 5, "shortest_Å": 2.51, "mean_Å": 2.69}}, "charge_e": -0.06, "volume_Å³": 10.8, "moment_μB": 0.0}, "jump_Å": 3.02, "neighbours_left_behind": 10, "other_atoms_that_moved_over_1_Å": ["B 2.3", "B 1.4"], "band": [[0.0, 0.0], [0.1, 0.53], [0.2, 1.1], [0.5, 1.36], [1.1, 1.53], [1.5, 1.39], [2.0, 1.2], [2.7, 1.1], [2.9, 0.89], [3.0, 0.75]], "other_bands'_tops_eV": ["2.43 (unfinished)", "2.69 (unfinished)", "2.90 (unfinished)"], "moved_with_spin": false, "rise_in_the_cell's_pressure_from_start_to_top_GPa": 0.11}}], "run_times": ["a search for paths on the learned potential PET-MAD-S 1.6 (121 atoms): 3,543 s on 16 vCPUs (AMD EPYC).", "r²SCAN relaxations and elastic bands in our DFT code, for a guest in a void, 12 runs (121 atoms): 33 to 103 s each on one H200.", "searches for saddles and their ends with the learned potential PET-MAD, and not DFT, 6 runs (121 atoms): 2,908 to 4,712 s each on 16 vCPUs (AMD EPYC, Intel Xeon).", "searches for lower electronic states, and single points in r²SCAN, PBEsol and RPBE, in our DFT code, 9 runs (120 to 121 atoms): 27 to 76 s each on one H200.", "r²SCAN relaxation of an element's crystal in our DFT code (1 atoms): 9 s on 8 vCPUs (AMD EPYC).", "PBEsol relaxation of an element's crystal in our DFT code (1 atoms): 7 s on 8 vCPUs (AMD EPYC).", "RPBE relaxation of an element's crystal in our DFT code (1 atoms): 8 s on 8 vCPUs (AMD EPYC)."]}